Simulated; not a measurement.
{"formula": "La5Cu3", "space_group": "P4/mmm", "property": "orbital make-up of the electronic states", "method": {"name": "r²SCAN, with Löwdin's projections of the states", "program": "our DFT code", "known_error": "In our tests on 61 crystals, our DFT code and VASP agreed within 0.05 eV on a centre and 1 point on a share nine times in ten, but another choice of orbitals often changes a share by 10 to 60% of itself, and typically moves a centre by 0.1 eV, or by 0.3 for an early metal's d and 0.7 for a metal's p."}, "notes": ["Our DFT code projects the states on free atoms' orbitals, made orthogonal by Löwdin's method, and our own script averages over energy, so counts and shares are approximate.", "A shell's centre is the mean energy of the middle 80% of its filled states, over all its element's atoms, and its marks are the means around their 10% and 90% points. Its count includes its share of the bonds, so a formally empty shell has one too.", "Energies are from the Fermi level, and states are counted down to −12 eV, or −17 for La 5d. A shell may have gaps between its marks, so its centre is a mean and needn't be a level. Weight in a distant band can pull a mark far out, and the centre too.", "Densities of states are of both spins, and are converged to about 5%, except beside narrow peaks and in dips. Those at the Fermi level are averaged over about 0.1 eV, so beside a steep edge they take in its tail.", "The rest of the states lies in shells that aren't named, such as most elements' outer s, or in no orbital, as between the atoms. Most metals' empty p shells aren't projected on, so their neighbours' counts and shares take in part of that weight.", "The d shell of La is wide enough to take in part of the neighbours' states, so its weight in the filled states and at the Fermi level can be too high.", "The f shell of La is empty in the free atom, so its count is mixed in from other states, and its weight in the filled states and at the Fermi level depends much on the projection.", "The remaining notes are on the crystal's structure and ground state.", "r²SCAN can give a metal moments that are too large, or that the real one lacks, and can choose the wrong order."], "structure": {"cell": {"a": 3.699, "c": 16.224}, "sites": [["La", "1a", 0, 0, 0], ["La", "2g", 0, 0, 0.2176], ["La", "2h", 0.5, 0.5, 0.3927], ["Cu", "1b", 0, 0, 0.5], ["Cu", "2h", 0.5, 0.5, 0.1137]], "relaxed_in": "r²SCAN", "starting_structure": "a calculated one from the Alexandria database"}, "values": {"filled_shells": {"La 5d": {"electrons_per_atom": 2.3, "centre_eV": -1.45, "lower_mark_eV": -3.5, "upper_mark_eV": -0.2}, "La 4f": {"electrons_per_atom": 0.1, "centre_eV": -1.14, "lower_mark_eV": -3.2, "upper_mark_eV": -0.1}, "Cu 3d": {"electrons_per_atom": 9.7, "centre_eV": -3.01, "lower_mark_eV": -3.3, "upper_mark_eV": -2.7}}, "states_at_the_fermi_level_per_eV_per_atom": 0.94, "mean_states_per_eV_per_atom_in_ranges_from_the_fermi_level": {"−1.5 to 0 eV": 0.89, "−0.3 to 0 eV": 0.93, "0 to 0.3 eV": 0.9, "0 to 1.5 eV": 1.21}, "shares_at_the_fermi_level_percent": {"La 5d": 70, "La 4f": 8, "Cu 3d": 5, "the rest": 17}, "states_at_the_fermi_level_per_eV_per_atom_of_its_element": {"La 5d": 1.05, "La 4f": 0.12, "Cu 3d": 0.13}}, "ground_state": {"method": "r²SCAN", "program": "our DFT code", "energy_above_hull_meV_per_atom": 40, "magnetic_order": "antiferromagnetic"}, "notes_on_the_results": {"notes": ["Within 1.5 eV of the Fermi level the density of states, per eV and atom and averaged over about 0.1 eV, is highest (1.82) at the upper end of that range. Within 1.5 eV of the Fermi level it is lowest (0.57) at the lower end of that range."]}, "run_times": {"this_property": ["Our DFT code, r²SCAN single point with density of states (16 atoms, 300 k-points, 972-point k-mesh for the density of states, spin-polarised): 1.9 min on 16 vCPUs (AMD EPYC)."]}}